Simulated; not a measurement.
{"formula": "La3TaO7", "space_group": "Cmcm", "property": "surface energy and band edges", "of": {"face": "(1 1 0)", "terminations": ["half a plane of O, with 2 O at 0.38 Å and La at 1.01 Å beneath it as cut", "half a plane of O, with 2 O at 1.54 Å and O at 1.65 Å beneath it as cut"]}, "method": {"name": "r²SCAN on a slab, with HSE06 for the band edges that are marked so", "program": "dft", "known_error": "In our tests on ten faces, ionisation energies were on average 0.4 eV off in HSE06 and 0.8 in r²SCAN, and up to 1.1 and 1.7 too low (MgO), and seven faces' affinities 0.3 and 0.4 eV off on average, and up to 0.9 and 1.2; the surface energy is untested."}, "notes": ["The band edges are the crystal's own, and leave out the face's states in the gap, which either side may hold.", "The cut leaves half of one plane on each side, and a face that ends in a whole plane can have very different values.", "The cut breaks 15.1 La–O (2.33 to 2.76 Å) and 1.9 Ta–O (1.99 Å) bonds per nm², for the two new faces together.", "The slab's two sides differ, so its energy and stress are their means, and any pair of numbers is in the order of the terminations.", "The slab is bare and stoichiometric. A learned potential (PET-OMat) chose its cut and starting positions, from which r²SCAN relaxed it, with its middle held. A reconstruction may have been missed.", "The values leave out spin–orbit coupling.", "The remaining notes are on the crystal's structure and ground state.", "A crystal with this formula and space group has been made, but this one began from another, predicted structure, and needn't have the same arrangement of atoms.", "In a wide-gap oxide of Ti, V, Nb, Ta, Mo or W, the gap in r²SCAN is typically 0 to 15% below the measured edge of absorption, by our tests."], "caution": "Some of these results are doubtful; see the notes after them.", "structure": {"cell": {"a": 7.731, "b": 11.073, "c": 7.825}, "sites": [["La", "4a", 0, 0, 0], ["La", "8g", 0.2345, 0.2661, 0.25], ["Ta", "4b", 0, 0.5, 0], ["O", "4c", 0, 0.1333, 0.25], ["O", "4c", 0, 0.4513, 0.25], ["O", "4c", 0, 0.8715, 0.25], ["O", "16h", 0.1884, 0.3789, 0.5264]], "relaxed_in": "r²SCAN", "starting_structure": "a guess, made by putting other elements into another crystal's structure, and relaxing or resizing it with learned potentials", "slab": {"atoms": 66, "thickness_A": 19.0, "surface_cell": {"a": 6.75, "b": 7.82, "gamma": 90.0}}}, "values": {"mean_surface_energy_J_per_m2": 0.93, "ionisation_energy_eV": [5.82, 6.5], "electron_affinity_eV": [1.66, 2.34], "ionisation_energy_hse06_eV": [6.51, 7.16], "electron_affinity_hse06_eV": [1.29, 1.94], "filled_surface_states_above_valence_top_eV": 0.45, "mean_tensile_surface_stress_averaged_over_directions_N_per_m": 1.5, "outer_atoms_move_out_from_slab_middle_A": [{"O": -0.29}, {"O": -0.6}]}, "ground_state": {"method": "r²SCAN", "program": "dft", "energy_above_hull_meV_per_atom": 6, "magnetic_order": "none"}, "notes_on_the_results": {"notes": ["Relaxing moves O atoms by up to 1.1 Å, so the values are of a face that has rearranged, and may no longer end as it was cut.", "The surface energy isn't converged with thickness: a thinner slab gives 1.02 J/m².", "The surface stress isn't converged with thickness: a thinner slab gives 1.1 N/m.", "The remaining notes are on the crystal's structure and ground state.", "The crystal lies 6 meV per atom above another structure of this formula, one from the Materials Project in space group Cmcm too but with its atoms arranged differently."]}, "run_times": {"this_property": ["The learned potential PET-OMat, first guess at the structure, which DFT may not use (22 atoms): 11 s on 4 vCPUs (AMD EPYC).", "The learned potential PET-OMat, screening and relaxations of candidate slabs, 3 runs (at most 128 atoms): from 3.6 min (1 face) to 14 min (13 faces) on 16 vCPUs (AMD EPYC), summing to 23 min.", "r²SCAN relaxation in a fixed cell, 6 runs (cell with vacuum): from 35 s (44 atoms, 9 k-points, 7 steps) to 1.8 min (132 atoms, 6 k-points, 7 steps) on 16 vCPUs (AMD EPYC), summing to 6.5 min.", "r²SCAN single point, 10 runs (cell with vacuum): from 14 s (44 atoms, 4 k-points) to 59 s (132 atoms, 6 k-points) on 16 vCPUs (AMD EPYC), summing to 5.3 min.", "r²SCAN single point, 4 runs: from 14 s (22 atoms, 36 k-points) to 34 s (44 atoms, 4 k-points, cell with vacuum) on 4 vCPUs (AMD EPYC), summing to 82 s.", "r²SCAN single point with band energies, 3 runs (cell with vacuum): from 76 s (66 atoms, 9 k-points, bands at 20 k-points) to 2.3 min (132 atoms, 6 k-points, bands at 14 k-points) on 16 vCPUs (AMD EPYC), summing to 5.2 min.", "r²SCAN single point with band energies (22 atoms, 3×3×3 k-mesh, bands at 1 k-point): 10 s on 4 vCPUs (AMD EPYC).", "HSE06 single point with band energies (22 atoms, 3×3×3 k-mesh, bands at 5 k-points): 26 s on 16 vCPUs (AMD EPYC).", "HSE06 single point, 3 runs (cell with vacuum): from 48 s (44 atoms, 4 k-points) to 98 s (88 atoms, 2 k-points) on 16 vCPUs (AMD EPYC), summing to 3.2 min.", "Together these used 12 vCPU-hours.", "These runs were for 3 cuts of its faces together."]}}